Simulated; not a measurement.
{"formula": "AgScZrSe4", "space_group": "Imma", "property": "large polarons", "method": {"name": "r²SCAN+rVV10, by Fröhlich's model and Feynman's solution of it, from the band masses, the Born charges and the vibrations at Γ, with the response to a field in r²SCAN", "program": "dft", "known_error": "In our tests on six simple semiconductors and halides, the electrons' coupling lay within 20% of the value that follows from measurements in five (listed by Devreese, arXiv:cond-mat/0004497) and was half of it in CuCl (whose measured phonon we took from memory), and holes, edges of d or f bands and compounds of Pb, Bi or Po weren't tested."}, "notes": ["Spin–orbit coupling is left out. Where an edge is made of the levels of Se, other than s levels, it can change that carrier's mass severalfold, and the other values change with the mass.", "Masses are in electron masses, at the polar phonons' energy from each band edge, and α is the Fröhlich coupling. The model leaves out short-range forces, which can trap a carrier whatever its α.", "The remaining notes are on the crystal's structure and ground state.", "r²SCAN+rVV10 puts Cu's and Ag's filled d levels too high, so such a compound's gap is typically 0.6 to 1.1 eV too narrow, and can close."], "caution": "Some of these results are doubtful; see the notes after them.", "structure": {"cell": {"a": 7.889, "b": 7.914, "c": 11.181}, "sites": [["Ag", "4e", 0, 0.25, 0.6204], ["Sc", "4a", 0, 0, 0], ["Zr", "4c", 0.25, 0.25, 0.25], ["Se", "8h", 0, 0.0162, 0.2434], ["Se", "8i", 0.2318, 0.25, 0.0106]], "relaxed_in": "r²SCAN+rVV10", "starting_structure": "a calculated one from the Alexandria database"}, "values": {"electron_frohlich_coupling": 0.742, "electron_polaron_binding_meV": 20, "electron_polaron_mass_m_e": 0.32, "hole_frohlich_coupling": 0.876, "hole_polaron_binding_meV": 24, "hole_polaron_mass_m_e": 0.46, "mean_longitudinal_polar_phonon_meV": 27}, "ground_state": {"method": "r²SCAN+rVV10", "program": "dft", "energy_above_hull_meV_per_atom": 6, "magnetic_order": "none"}, "notes_on_the_results": {"notes": ["ε∞ is 9.88 and ε₀ is 26.6, and 1/ε∞ − 1/ε₀, as a mean over directions, is 0.0626. The longitudinal polar modes that screen most lie between 20 and 35 meV.", "Electrons, at Γ: the conductivity mass is 0.28, and α uses ⟨√m⟩² = 0.27. Summed over the polar modes, α is 0.74, and with a mean phonon of 27 meV the length √(ħ/2mω) is 22.7 Å. The polaron is bound by 20.4 meV, and its mass is 0.32.", "Holes, at Γ: the conductivity mass is 0.38, and α uses ⟨√m⟩² = 0.40. Summed over the polar modes, α is 0.88, and with a mean phonon of 27 meV the length √(ħ/2mω) is 18.7 Å. The polaron is bound by 24.2 meV, and its mass is 0.46. With the band's anisotropy, the coupling adds to the polaron's mass, to first order, as α = 1.09 would in a round band. By direction and band, the masses run from about 0.15 to 1.2 or more, so one mass stands for them only roughly.", "Each band within 0.12 eV of an edge is calculated out to 0.4 Å⁻¹ from it, and interpolated smoothly between the calculated directions. The conductivity mass is from the carriers' mean squared speed in those bands, by Boltzmann's weights. Their kT is set to two fifths of the phonons' energy, so that a parabolic band's current would be carried at that energy.", "For the coupling and the range of masses, a band is taken as a parabola in each direction, which understates α and the polaron's mass where it flattens further out. Where it doesn't reach the phonons' energy, the parabola is fitted where it comes nearest to that, and is rough. In the coupling, a split-off band counts by its Boltzmann factor at 300 K, or is left out if it's over 0.04 eV away and flat in some direction. A polaron's mass is the conductivity mass times the factor that Feynman's whole solution gives for the ellipsoid that best fits its band.", "With so narrow a calculated gap, ε∞ and a light band's mass can be far off, and the polarons' values with them."]}, "run_times": {"this_property": ["r²SCAN+rVV10 finite-difference Γ-point phonons with their ground state (14 atoms, 5×5×5 k-mesh): 3.1 min on 16 vCPUs (AMD EPYC).", "r²SCAN DFPT permittivity and Born charges with their ground state (14 atoms, 5×5×5 k-mesh, further k-points of its own for the field's response): 2.1 min on 16 vCPUs (Intel Xeon).", "r²SCAN+rVV10 single point with band energies (14 atoms, 4×4×4 k-mesh, bands at 56 k-points): 14 s on 16 vCPUs (AMD EPYC).", "Together these used 87 vCPU-minutes."]}}